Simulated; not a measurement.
{"series": "About 3 foreign atoms per nm² between two crystals of NiSi(010)", "what_changes": "their element", "about": "These values are gathered from the members' own records, and the series may have further members that aren't given here. A pair of members is compared in the methods that have both. The methods disagree on it if two put it in opposite orders, each by more than any stated margin, and it's otherwise too close to tell if one is within that margin. Signs are counted likewise. A percentage is null where the mean size is within the margin. Agreement between methods doesn't show that they're right.", "quantities": [{"quantity": "the specific resistance at 300 K, in fΩ m²", "methods_and_checks": ["Landauer transmission at zero bias between perfect leads, by plane-wave DFT, with every method on one structure. The value is 1/G − (1/G₁ + 1/G₂)/2, where G₁ and G₂ are the ballistic conductances of the two leads alone. A join with foreign atoms is in the lowest form that was found with the conductors' faces free to rearrange, and not as a process would leave it. Leads of one conductor are aligned or twinned, so their clean join has no ordinary grain boundary and little or no resistance, whereas two conductors' has its own. Its values can differ twofold between nearly tied forms, or between repeats. This method missed its lab check. On sharp joins of 27 pairs of elemental metals, the main method differed from the resistances measured in cold, mostly sputtered multilayers by a factor of 1.8 on average, with 16 too high, and several off by over threefold. A magnet counted by a quarter of the sum of its two spins' resistances. Without the 4 pairs that mix most in those samples the mean factor was 1.6. Where two pairs' measurements differ by over 75%, it ordered them rightly 83% of the time. Through a layer of h-BN it was many orders of magnitude under the one measurement, whose transferred sheet may not have been in clean contact. We found no usable measurement for a conducting liner, a residue or a compound's join."], "members": [{"member": "C", "note": "It has 3.5 per nm². From the bottom up, the repeat's layers of atoms around the C are 4 Ni + 4 Si / 4 Ni + 4 Si / 3 Ni + 3 Si + 2 C / 4 Ni + 4 Si / 4 Ni + 4 Si, with 1.6, 1.7, 1.7 and 1.6 Å between their mean heights. Those foreign atoms have 1 bond to each other. The plane there that the fewest bonds between the leads' atoms cross has 76% as many as in the lower crystal, counting a bond as fading from 2.33 to 2.6 Å. Other forms, in r²SCAN: 0.82 (0.07 J/m² higher) and 0.834 (0.10 J/m² higher).", "r²SCAN": 1.09, "PBEsol": 1.05, "LAK": 1.11}, {"member": "F", "note": "It has 3.5 per nm². From the bottom up, the repeat's layers of atoms around the F are 4 Ni + 4 Si / 4 Ni + 4 Si / 3 Si + 2 F + 2 Ni / 4 Ni + 3 Si / 4 Ni + 4 Si, with 1.6, 1.6, 1.6 and 1.6 Å between their mean heights. The plane there that the fewest bonds between the leads' atoms cross has 67% as many as in the lower crystal, counting a bond as fading from 2.33 to 2.6 Å. Other forms, in r²SCAN: 1.42 (0.02 J/m² higher) and 1.53 (0.06 J/m² higher).", "r²SCAN": 1.54, "PBEsol": 1.48, "LAK": 1.59}, {"member": "N", "note": "It has 3.5 per nm². From the bottom up, the repeat's layers of atoms around the N are 4 Ni + 4 Si / 4 Ni + 4 Si / 1 N / 4 Ni + 4 Si + 1 N / 4 Ni + 4 Si / 4 Ni + 4 Si, with 1.7, 1.1, 0.7, 1.7 and 1.7 Å between their mean heights. The plane there that the fewest bonds between the leads' atoms cross has 69% as many as in the lower crystal, counting a bond as fading from 2.33 to 2.6 Å. Other forms, in r²SCAN: 1.52 (0.00 J/m² higher) and 1.42 (0.02 J/m² higher).", "r²SCAN": 1.31, "PBEsol": 1.28, "LAK": 1.33}, {"member": "O", "note": "It has 3.5 per nm². From the bottom up, the repeat's layers of atoms around the O are 4 Ni + 4 Si / 4 Ni + 3 Si / 4 Si + 3 Ni + 2 O / 4 Ni + 4 Si / 4 Ni + 4 Si, with 1.6, 1.7, 1.7 and 1.6 Å between their mean heights. The plane there that the fewest bonds between the leads' atoms cross has 74% as many as in the lower crystal, counting a bond as fading from 2.33 to 2.6 Å. Other forms, in r²SCAN: 1.31 (0.02 J/m² higher) and 1.29 (0.04 J/m² higher).", "r²SCAN": 1.3, "PBEsol": 1.26, "LAK": 1.33}], "agreement": {"margin": 0.02, "all methods": {"on_each_member's_sign": {"agree": 4, "disagree": 0}, "on_each_pair's_order": {"agree": 5, "disagree": 0, "too_close_to_tell": 1}}, "PBEsol against r²SCAN": {"on_each_member's_sign": {"agree": 4, "disagree": 0}, "on_each_pair's_order": {"agree": 5, "disagree": 0, "too_close_to_tell": 1}, "mean_difference": -0.0425, "mean_absolute_difference_as_percent_of_the_mean_size": 3.2, "mean_absolute_difference_in_changes_between_members_as_percent_of_their_mean_size": 6.6}, "LAK against r²SCAN": {"on_each_member's_sign": {"agree": 4, "disagree": 0}, "on_each_pair's_order": {"agree": 5, "disagree": 0, "too_close_to_tell": 1}, "mean_difference": 0.03, "mean_absolute_difference_as_percent_of_the_mean_size": 2.3, "mean_absolute_difference_in_changes_between_members_as_percent_of_their_mean_size": 7.4}}}, {"quantity": "the least work of separation that was found, with the foreign atoms free to take either face, in J/m²", "methods_and_checks": ["Plane-wave DFT, at 0 K, with the other methods as single points. A join with foreign atoms is in the lowest form that was found with the conductors' faces free to rearrange, and not as a process would leave it. Leads of one conductor are aligned or twinned, so their clean join has no ordinary grain boundary and little or no resistance, whereas two conductors' has its own. Its values can differ twofold between nearly tied forms, or between repeats. The work of separation is the least that was found for a cut at the join, with the foreign atoms free to take any place on either face, so a fast crack may need more. The leads' atoms only relax after each such move, though that can rebuild a face. None comes from or goes to the bulk on parting, so the faces keep any vacancies of the join. Works of adhesion missed our lab check, on 12 similar pairs, nearly all with Cu. Clean cells at 0 K differed from the measurements, most of which were made hot, by 99% of their size on average (10 too high)."], "members": [{"member": "C", "note": "It has 3.5 per nm². From the bottom up, the repeat's layers of atoms around the C are 4 Ni + 4 Si / 4 Ni + 4 Si / 3 Ni + 3 Si + 2 C / 4 Ni + 4 Si / 4 Ni + 4 Si, with 1.6, 1.7, 1.7 and 1.6 Å between their mean heights. Those foreign atoms have 1 bond to each other. The plane there that the fewest bonds between the leads' atoms cross has 76% as many as in the lower crystal, counting a bond as fading from 2.33 to 2.6 Å. On parting, 1 Si of the leads moved by over 1 Å (up to 3.0), and the work includes whatever that rebuilding gains.", "r²SCAN": 3.44, "PBEsol": 3.65, "RPBE": 2.75}, {"member": "F", "note": "It has 3.5 per nm². From the bottom up, the repeat's layers of atoms around the F are 4 Ni + 4 Si / 4 Ni + 4 Si / 3 Si + 2 F + 2 Ni / 4 Ni + 3 Si / 4 Ni + 4 Si, with 1.6, 1.6, 1.6 and 1.6 Å between their mean heights. The plane there that the fewest bonds between the leads' atoms cross has 67% as many as in the lower crystal, counting a bond as fading from 2.33 to 2.6 Å. On parting, 1 Si of the leads moved by over 1 Å (up to 1.4), and the work includes whatever that rebuilding gains.", "r²SCAN": 2.24, "PBEsol": 2.48, "RPBE": 1.6}, {"member": "N", "note": "It has 3.5 per nm². From the bottom up, the repeat's layers of atoms around the N are 4 Ni + 4 Si / 4 Ni + 4 Si / 1 N / 4 Ni + 4 Si + 1 N / 4 Ni + 4 Si / 4 Ni + 4 Si, with 1.7, 1.1, 0.7, 1.7 and 1.7 Å between their mean heights. The plane there that the fewest bonds between the leads' atoms cross has 69% as many as in the lower crystal, counting a bond as fading from 2.33 to 2.6 Å. On parting, 1 Ni of the leads moved by over 1 Å (up to 1.1), and the work includes whatever that rebuilding gains.", "r²SCAN": 2.7, "PBEsol": 2.97, "RPBE": 2.08}, {"member": "O", "note": "It has 3.5 per nm². From the bottom up, the repeat's layers of atoms around the O are 4 Ni + 4 Si / 4 Ni + 3 Si / 4 Si + 3 Ni + 2 O / 4 Ni + 4 Si / 4 Ni + 4 Si, with 1.6, 1.7, 1.7 and 1.6 Å between their mean heights. The plane there that the fewest bonds between the leads' atoms cross has 74% as many as in the lower crystal, counting a bond as fading from 2.33 to 2.6 Å. On parting, 1 Si of the leads moved by over 1 Å (up to 3.6), and the work includes whatever that rebuilding gains.", "r²SCAN": 2.79, "PBEsol": 3.03, "RPBE": 2.09}], "agreement": {"margin": 0.05, "all methods": {"on_each_member's_sign": {"agree": 4, "disagree": 0}, "on_each_pair's_order": {"agree": 5, "disagree": 0, "too_close_to_tell": 1}}, "PBEsol against r²SCAN": {"on_each_member's_sign": {"agree": 4, "disagree": 0}, "on_each_pair's_order": {"agree": 6, "disagree": 0}, "mean_difference": 0.24, "mean_absolute_difference_as_percent_of_the_mean_size": 8.6, "mean_absolute_difference_in_changes_between_members_as_percent_of_their_mean_size": 4.9}, "RPBE against r²SCAN": {"on_each_member's_sign": {"agree": 4, "disagree": 0}, "on_each_pair's_order": {"agree": 5, "disagree": 0, "too_close_to_tell": 1}, "mean_difference": -0.663, "mean_absolute_difference_as_percent_of_the_mean_size": 23.7, "mean_absolute_difference_in_changes_between_members_as_percent_of_their_mean_size": 7.9}}}]}